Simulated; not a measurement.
{"film": "amorphous InGaZnO₄ (cooled at 3 K/ps)", "defect": "one H in an oxygen vacancy", "method": "Plane-wave PAW DFT in VASP 6.6.1, with the potentials In_d, Ga_d_GW, Zn, O and H, at 450 eV, in a periodic amorphous cell of about 72 metal atoms, made self-consistent at the one k-point (¼, ¼, ¼). Each run begins with a rough one in PBEsol, which in a charged cell gives a BRMIX warning, as it starts from neutral atoms. Every run is a single point at a structure that r²SCAN relaxed in our DFT code, in a cell that a learned potential had quenched. A defect's structure is a minimum from a search about one site. It needn't be the lowest there, nor its charge the stable one. The cell has one defect for about 100 O, and a uniform background cancels any charge. Its O are matched to the perfect film's by the least movement, which also names any vacant site, and a distance from the defect is from the nearest of that site and its H. r²SCAN and LAK are meta-GGAs, and HSE06 is a screened hybrid. A shift is a core electron's binding energy, as XPS sees it, less its element's mean in the perfect cell. An initial-state shift has no hole, and is that of the depth of r²SCAN's 1s level, for the metals too. A shift with the hole comes from the cost in total energy of taking an electron from one atom's O 1s, In 3d, Ga 2p or Zn 2p shell and out of the cell, while the valence electrons relax, without spin, and the atoms and the other core electrons are held. That cost less the 1s level's depth is set against its mean over eight O, or two atoms of that metal, drawn at random from the perfect cell, and the difference is added to the initial-state shift. A defect's cell is aligned with the perfect one on the levels of the half of the atoms that lie furthest from the defect. The atoms described are any hydroxyl's O, the nearest metal to any H on metal and, where electrons are trapped, the nearby metal or pair of metals whose spheres gain most s electrons in r²SCAN. Beside an H, those must also match the metals that hold the electrons in our DFT code. If that leaves no O or no metal, the most changed one is added, which is that within 4 Å whose 1s level the defect moves most, up or down. In, Ga and Zn count as bonded to O within 2.65, 2.35 and 2.5 Å, and to H within 2.45, 2.2 and 2.25, and H to O within 1.3.", "film's_making": "The film is modelled by 8 cubic, periodic and stoichiometric cells of 168 atoms, with no surface and no hydrogen of their own. A learned potential cooled each from a melt, at 3 K/ps from 1,900 to 700 K, at no pressure. r²SCAN relaxed the cells to zero pressure, though a cube keeps a shear stress of about 1 GPa, and aged them: it put a vacancy (neutral, and +2) or a proton at each O, or a hydride beside each metal atom, relaxed, undid that and relaxed again, and kept any form that was over 0.04 eV lower with no O–O or metal–metal bond. A wider search can still find lower ones. A sputtered or ALD film isn't made so, and its structure may differ.", "known_errors": "An initial-state shift can have the wrong sign beside a defect: in our first 450 or so defects, r²SCAN's hole added 0.4 to 1.0 eV at a hydroxyl, and took 0.3 to 1.0 eV from a metal with trapped electrons, 0.2 ± 0.1 from a hydride's metal and 0.1 ± 0.2 from an O beside a vacancy. Beside a charged defect that was alone, with no free carriers, the shifts would be roughly 0.2 eV higher for each positive charge and lower for each negative one, which can be 100% of them, and that isn't added. The few drawn atoms leave the zero of the shifts with a hole unsure by about 0.04 eV, or 8% of a shift of 0.5 eV. In five defects' cells, a cutoff of 600 eV or four k-points moved r²SCAN's shifts by at most 0.01 eV, or 2% of their mean size. Between gases, such shifts were within about 5% of those of PySCF with all electrons, though each metal had only two or three gases. No larger cell was tried, and no second code has repeated a film.", "lab_check": "Against hydroxyls' measured O 1s shifts in eight crystalline hydroxides and oxyhydroxides, r²SCAN's were 14% (0.16 eV) off on average, mostly too small, which passes our bar of 25%. LAK's and HSE06's were 12% off. In amorphous InGaZnO₄, ZnGa₂O₄ and ZnAl₂O₄, seven separations of O 1s from a metal's line, less the same in that metal's own oxide, were 92% (0.23 eV) off in r²SCAN, which misses that bar, though the sources themselves scatter by 0.1 to 0.3 eV. The shifts of metal–metal bonds in GaSe and InSe had the right sign and were 33% too small, but are too few for a test. No shift at a vacancy or a hydride was checked.", "series": "XPS shifts: single H atoms in oxygen vacancies in amorphous InGaZnO₄ (cooled at 3 K/ps)", "cell": {"name": "cell 3, site 85", "atoms_with_no_defect": "In24 Ga24 Zn24 O96", "side_Å": 12.85, "film's_density_g/cm³": 5.88}, "charge": "−1", "hydrogen_is": "H on metal", "metals_about_the_vacant_site_in_the_perfect_film": "Ga2Zn2", "atoms_within_4_Å_of_the_defect_or_described_below,_by_their_numbers_in_this_cell,_xyz_in_Å": "the vacant site: -3.35 0.80 0.19; H 167: 0.00 0.00 0.00; Zn 50: -2.12 1.23 -0.13; Zn 66: -3.60 -0.69 0.60; Ga 40: -0.36 -1.22 0.96; Zn 59: 0.65 1.72 -0.04; Ga 38: -4.11 2.73 1.14; O 163: -2.93 3.12 -0.25; O 157: -0.86 1.88 1.39; O 138: -3.29 1.88 2.52; O 82: -0.67 -2.49 -0.29; O 102: -0.29 1.93 -1.75; O 117: 2.55 0.70 -0.01; O 133: -5.69 2.04 0.36; O 90: 1.32 -1.45 1.85; O 79: -4.49 -1.06 -1.40; In 18: -5.74 0.70 -1.33; O 165: -4.12 1.41 -2.60; O 85: -1.57 -1.00 2.31; O 97: 0.93 -1.03 -2.66; Ga 39: 2.80 -0.92 0.82; O 112: -5.40 -0.55 2.04; Ga 25: -1.59 0.81 2.81; Ga 32: -3.42 -0.36 -2.78; O 153: -1.64 -0.42 -2.78; Zn 49: 0.00 0.60 -3.25; O 119: -3.61 -2.64 0.69; In 3: -0.80 -2.31 -2.52; In 21: -3.55 3.48 -2.23; Zn 62: 5.95 0.55 1.40; O 107: 3.03 -2.22 -0.50; O 129: 1.54 3.44 0.33; Ga 43: 2.52 -1.75 -2.29", "about_this_form": ["A wider search in r²SCAN has since found a lower form at this site and charge.", "In r²SCAN this form's highest filled level lies over the conduction edge or within 0.3 eV of it, so in a larger cell the band may take its electrons.", "Its H is bonded as at charge +1, and metals nearby trap the two further electrons. Except in Ga-rich films with no In, such forms nearly always lie over their site's form at +1 in HSE06, even with the Fermi level at the conduction edge."], "atoms": [{"line": "O 1s of atom 153", "is": "the most changed O within 4 Å", "neighbours_(and_how_many_O_each_metal_has)": "Ga at 1.78 Å (4 O), Zn at 1.98 Å (4 O), In at 2.08 Å (6 O)", "from_the_defect_Å": 3.25, "in_the_perfect_film": "Ga at 1.82 Å (4 O), Zn at 2.04 Å (4 O), In at 2.14 Å (6 O), Zn at 2.24 Å (4 O)", "moved_from_there_Å": 0.36, "initial-state_shift_in_r²SCAN_eV": -0.51, "of_which_the_change_from_the_perfect_film_eV": -0.79, "shift_with_the_hole_eV": {"r²SCAN": -0.52, "LAK": -0.53, "HSE06": -0.56}}, {"line": "Ga 2p of atom 40", "is": "the nearest metal to an H on metal", "neighbours": "O at 1.80, 1.84 and 1.91 Å; H at 1.59 Å; nearest metal Ga at 3.02 Å", "from_the_defect_Å": 1.59, "in_the_perfect_film": "O at 1.79, 1.86, 1.88 and 1.89 Å; nearest metal Ga at 2.80 Å", "moved_from_there_Å": 0.22, "initial-state_shift_in_r²SCAN_eV": -0.09, "of_which_the_change_from_the_perfect_film_eV": -0.12, "shift_with_the_hole_eV": {"r²SCAN": -0.34, "LAK": -0.34, "HSE06": -0.36}}, {"line": "Zn 2p of atom 50", "is": "a metal with a share of the trapped electrons", "neighbours": "O at 2.06 and 2.08 Å; nearest metal Zn at 2.53 Å", "from_the_defect_Å": 1.34, "in_the_perfect_film": "O at 1.93, 2.03, 2.04 and 2.05 Å; nearest metal Zn at 2.76 Å", "moved_from_there_Å": 0.86, "s_electrons_gained_in_r²SCAN": 0.13, "initial-state_shift_in_r²SCAN_eV": 0.76, "of_which_the_change_from_the_perfect_film_eV": 0.48, "shift_with_the_hole_eV": {"r²SCAN": 0.01, "LAK": 0.0, "HSE06": -0.07}}, {"line": "Zn 2p of atom 66", "is": "a metal with a share of the trapped electrons", "neighbours": "O at 1.96, 2.21 and 2.31 Å; nearest metal Zn at 2.53 Å", "from_the_defect_Å": 1.57, "in_the_perfect_film": "O at 1.88, 1.89, 2.01 and 2.36 Å; nearest metal In at 3.13 Å", "moved_from_there_Å": 0.47, "s_electrons_gained_in_r²SCAN": 0.07, "initial-state_shift_in_r²SCAN_eV": 0.47, "of_which_the_change_from_the_perfect_film_eV": 0.23, "shift_with_the_hole_eV": {"r²SCAN": -0.22, "LAK": -0.23, "HSE06": -0.29}}], "other_atoms_within_4_Å": {"columns": "the atom (and its neighbours), its distance from the defect in Å, its initial-state shift in r²SCAN, and the change in that from the perfect film, in eV", "rows": ["Zn 59 (4 O and 1 H, was 4 O) 1.84 -0.02 0.04", "Ga 38 (4 O, was 5 O) 2.27 0.15 0.18", "O 163 (InGaZn) 2.39 0.29 0.30", "O 157 (GaZn3, was Ga2Zn2) 2.49 -0.19 -0.34", "O 138 (InGa2, was InGa2Zn) 2.57 -0.17 -0.18", "O 82 (InGa2) 2.59 -0.55 -0.22", "O 102 (GaZn2, was GaZn3) 2.63 -0.13 -0.48", "O 117 (InGaZn2) 2.64 0.05 -0.11", "O 133 (InGa2Zn) 2.64 0.40 0.25", "O 90 (Ga3) 2.69 0.62 -0.09", "O 79 (In2GaZn) 2.70 0.01 0.04", "In 18 (5 O) 2.83 0.10 0.07", "O 165 (In3Ga) 2.95 0.46 0.03", "O 85 (Ga2Zn) 2.97 -0.20 -0.30", "O 97 (InGaZn) 3.00 -0.59 -0.29", "Ga 39 (4 O) 3.06 0.25 -0.02", "O 112 (In2Zn2) 3.08 0.04 -0.26", "Ga 25 (5 O) 3.16 -0.24 -0.16", "Ga 32 (4 O) 3.18 -0.23 -0.27", "Zn 49 (4 O) 3.30 -0.31 -0.62", "O 119 (In2Zn) 3.49 -0.19 -0.22", "In 3 (6 O) 3.51 -0.72 -0.33", "In 21 (5 O) 3.61 0.26 -0.02", "Zn 62 (5 O) 3.76 0.14 -0.04", "O 107 (InGa2Zn) 3.79 0.37 0.03", "O 129 (In2Zn) 3.79 -0.55 -0.12", "Ga 43 (4 O) 3.83 -0.22 -0.10"]}, "initial-state_shifts_in_r²SCAN_of_the_cell's_95_O": {"mean_change_from_the_perfect_film_of_the_17_within_4_Å_eV": -0.16, "greatest_eV": {"here": 0.92, "at_the_same_sites_in_the_perfect_film": 1.07}, "number_over_+0.8_eV": {"here": 2, "at_the_same_sites_in_the_perfect_film": 1}}, "rough_addition_to_the_shifts_beside_the_defect_if_it_were_alone,_with_no_background_or_free_carriers,_as_a_point_charge_in_the_film's_calculated_static_permittivity_eV": -0.2, "mean_seconds_for_one_hole_on_16_vCPUs,_with_the_last_two_starting_from_r²SCAN's_orbitals": {"the start in PBEsol": 204, "r²SCAN": 370, "LAK": 359, "HSE06": 2248}, "run_times": ["r²SCAN ground state, with core levels and field gradients, in VASP, 2 runs (168 atoms): 634 to 847 s each on 16 vCPUs (AMD EPYC, Intel Xeon).", "single points with a core hole in r²SCAN, then LAK, then HSE06, in VASP, 4 runs (168 atoms): 2,785 to 3,422 s each on 16 vCPUs (AMD EPYC, Intel Xeon).", "LAK ground state, with core levels and field gradients, in VASP (168 atoms): 1,073 s on 16 vCPUs (Intel Xeon).", "HSE06 ground state, with core levels and field gradients, in VASP (168 atoms): 4,160 s on 16 vCPUs (AMD EPYC)."]}